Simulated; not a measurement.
{"formula": "BaSrGa2Ge2", "space_group": "P6_3/mmc", "property": "plasma frequency and Fermi velocity", "method": {"name": "r²SCAN", "program": "Our DFT code and BoltzTraP2 26.3.1", "known_error": "In our tests on 28 metals, its plasma frequencies missed the measured ones by 13% in the median and were mostly too high, most of all in the magnets Fe and FeSn, at 1.7 and 2.6 times the measured."}, "notes": ["BoltzTraP2 interpolated the bands from 6450 irreducible k-points. The sums over the Fermi surface are at 300 K, without spin–orbit coupling. The plasma frequency is Drude's, unscreened. All electrons are taken to have one mean free path λ, which isn't calculated. Correlations that make electrons heavier are left out."], "values": {"plasma_frequency_eV": 2.87, "rms_fermi_velocity_1e5_m_per_s": 4.08, "resistivity_times_mean_free_path_1e-16_ohm_m2": 25.2, "lowest_plasma_frequency_eV": 2.81, "highest_plasma_frequency_eV": 2.99, "resistivity_times_mean_free_path_along_best_axis_1e-16_ohm_m2": 25.0, "resistivity_times_mean_free_path_along_worst_axis_1e-16_ohm_m2": 25.2}, "structure": {"cell": {"a": 4.294, "c": 19.78}, "sites": [["Ba", "2a", 0, 0, 0], ["Sr", "2b", 0, 0, 0.25], ["Ga", "4f", "1/3", "2/3", 0.1455], ["Ge", "4f", "1/3", "2/3", 0.6191]], "relaxed_in": "r²SCAN", "starting_structure": "a calculated one from the Open Quantum Materials Database"}, "ground_state": {"method": "r²SCAN", "program": "our DFT code", "energy_above_hull_meV_per_atom": 3, "magnetic_order": "none"}, "repeats": [{"of": "a sum over the Fermi surface", "report": ["Fermi surface at 300 K, on the structure that our DFT code relaxed, by BoltzTraP2 on VASP's bands in r²SCAN without spin–orbit coupling.", "The plasma frequency is 2.82 eV in the ab plane and 2.99 along c, with a root mean square of 2.88. The root-mean-square velocity is 4.09 × 10⁵ m/s. On its own k-mesh and at 300 K, this sum has 0.50 states per eV and atom at the Fermi level.", "With one mean free path for all electrons, the resistivity times that path is 25.2 × 10⁻¹⁶ Ω m² in the ab plane and 25.0 along c, with a harmonic mean of 25.1.", "Each run chooses its own uniform k-mesh, which here has 137,275 points, so part of any difference from another run may be the mesh's."], "run_times": {"this_calculation": ["BoltzTraP2, band interpolation and Boltzmann transport, 6 runs (12 atoms, 5 bands): from 3 s (32 irreducible k-points) to 48 s (2,317 irreducible k-points) on 4 vCPUs, summing to 75 s.", "BoltzTraP2, band interpolation and Boltzmann transport (12 atoms, 5 bands, 6,450 irreducible k-points): 4.4 min on 32 vCPUs (AMD EPYC)."]}}], "notes_on_the_results": {"notes": ["The plasma frequency is 2.81 eV in the ab plane and 2.99 along c, with a root mean square of 2.87. On their own k-mesh, these sums have 0.50 states per eV and atom at the Fermi level.", "The resistivity times λ is 25.2 × 10⁻¹⁶ Ω m² in the ab plane and 25.0 along c, with a harmonic mean of 25.2."]}, "run_times": {"this_property": ["Our DFT code, r²SCAN single point with band energies (12 atoms, 162 k-points, bands at 32 k-points): 33 s on 4 vCPUs (Intel Xeon).", "Our DFT code, r²SCAN single point with band energies, 14 runs (12 atoms, 162 k-points): from 7 s (bands at 81 k-points) to 2.1 min (bands at 2,150 k-points) on 16 vCPUs, summing to 8.8 min.", "BoltzTraP2, band interpolation and Boltzmann transport, 6 runs (12 atoms, 5 bands): from 3 s (32 irreducible k-points) to 48 s (2,317 irreducible k-points) on 4 vCPUs (AMD EPYC), summing to 72 s.", "BoltzTraP2, band interpolation and Boltzmann transport (12 atoms, 5 bands, 6,450 irreducible k-points): 3.8 min on 32 vCPUs (AMD EPYC).", "Together these used 4.5 vCPU-hours."]}}